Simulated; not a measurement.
{"formula": "Zn3BeSe4", "space_group": "P-43m", "property": "electric field gradients and quadrupole couplings", "method": {"name": "r²SCAN", "program": "dft", "known_error": "In our tests on 74 crystals, 83 quadrupole couplings of various elements lay typically 10% from the measured ones, and within 25% four times in five, though small ones can be far off."}, "notes": ["The gradients are for atoms at rest. Vzz is the tensor's principal value of largest size. A coupling is the size of eQVzz/h, for the isotope's tabulated quadrupole moment Q (Stone, IAEA, INDC(NDS)-0833, 2021).", "The remaining notes are on the crystal's structure and ground state.", "The gap in r²SCAN is typically 20 to 30% too narrow, by our tests."], "structure": {"cell": {"a": 5.54}, "sites": [["Zn", "3c", 0, 0.5, 0.5], ["Be", "1a", 0, 0, 0], ["Se", "4e", 0.2367, 0.2367, 0.2367]], "relaxed_in": "r²SCAN", "starting_structure": "a calculated one, made by putting other elements into a structure from the Materials Project or the Crystallography Open Database and relaxing it with the learned potential PET-OMat"}, "values": {"sites": {"Zn": {"Vzz_1e21_V_per_m2": 1.8, "asymmetry": 0.0, "Vzz_axis": "along ⟨100⟩", "isotope": "67Zn", "quadrupole_coupling_size_MHz": 5.31, "highest_NQR_line_MHz": 1.59}, "Be": {"Vzz_1e21_V_per_m2": 0.0}, "Se": {"Vzz_1e21_V_per_m2": 1.39, "asymmetry": 0.0}}}, "ground_state": {"method": "r²SCAN", "program": "dft", "energy_above_hull_meV_per_atom": 17, "magnetic_order": "none"}, "notes_on_the_results": {"notes": ["Among the atoms of Zn, Vzz lies along 3 different directions."]}, "run_times": {"this_property": ["r²SCAN single point with electric field gradients (8 atoms, 256 k-points): 9 s on 4 vCPUs (AMD EPYC)."]}}